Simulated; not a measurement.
{"what": "Decomposition of CHCCHCCF2 in the gas", "formula": "C5H2F2", "about": "The first step by which one uncharged molecule falls into two, in the gas, which competes with atomic layer deposition. Routes of several steps, chains of radicals, reactions between molecules and those on surfaces weren't searched, and any of them can be far faster. The molecule is a precursor, a co-reactant or a possible by-product of a cycle that deposits a conductor, and may never have been made. Formulas show which atoms are joined, and no multiple bonds.", "method": {"program": "The DFT code, in Gaussian basis sets, with all electrons and scalar relativity (X2C), but for the values that are marked as in plane waves.", "search": "The learned potential OrbMol-v2 searched each species' shapes, conformers and spins. It also ranked the breaking of every bond outside a ring, and the usual eliminations, in which an atom or group moves through a ring of up to six to another that then leaves. It sought the saddles of up to six with low products. DFT followed the loss of each ligand from a metal, and what the potential found likeliest of the rest. Retro-ene steps, those that break two bonds of a ring, and most within one alkyl group weren't searched.", "structures": "The lowest few forms of each low spin, and the saddles, were relaxed in PBE0-D3(BJ), which also gave the harmonic vibrations. That used x2c-TZVPPall on C and H, and the energies' basis on other atoms.", "energies": "Single points on those structures, each with a search for lower electronic states, in x2c-TZVPPall (quadruple zeta from K on) with added diffuse functions, and with no counterpoise correction. Open shells are unrestricted, and so is a singlet where that lowers it. Each species has the spin that is lowest in ωB97M-V, which is the main method, and a saddle has the molecule's. ωB97M(2) is a double hybrid, which can fail badly for a partly filled d shell.", "CCSD(T)": "On restricted Hartree–Fock orbitals, in x2c-TZVPPall, plus MP2's change on going to x2c-QZVPPall with added diffuse functions. Hf to Hg instead have cc-pwCVTZ-PP and cc-pwCVQZ-PP, with core potentials. The valence is correlated, with any shells just under it. It isn't extrapolated to a complete basis.", "plane_waves": "Four functionals that are used on metals' surfaces are shown for comparison, and enter no rate. They are PAW single points on the same structures and spins, with 10 Å or more between periodic images, and cutoffs centred on 510 or 570 eV. RPBE has no dispersion, and optB88-vdW is close kin to rev-vdW-DF2, so their agreement shows little.", "thermal_terms": "An ideal gas of rigid rotors with unscaled harmonic vibrations, in one conformer. The entropy of modes under about 100 cm⁻¹ is damped by Grimme's formula. All the methods share these terms, and the spin–orbit shift.", "charges_and_bond_orders": "Intrinsic charges come from the DFT code's own form of intrinsic atomic orbitals, and bond orders are Wiberg–Mayer indices in similar orbitals.", "rates": "A channel with a saddle has transition-state theory's rate, with no tunnelling. One without is a rough ceiling, as no path was calculated: the equilibrium constant, times the rate at which its products would rejoin at every collision of hard spheres 5 Å across. That ceiling and kT/h cap every channel. A barrier to rejoining, a change of spin or the need to line up can make the real rate lower by powers of ten. Each is then slowed to 100 Pa of N2 by Lindemann and Hinshelwood's formula, with strong collisions and harmonic states. They're forward rates alone, and an error of 10 kJ/mol changes one 8-fold at 300 °C. The shared entropies' error can be tenfold too, and isn't in the spread."}, "check_against_measurements": "On 36 measured main-group bond enthalpies (nearly all to H, halogens or alkyls, and none of them to Ga or In), ωB97M-V is off by a mean of 10 kJ/mol (3.1%), and passes the marks that were set beforehand. Against 5 measured rates of silanes' and aluminium alkyls' eliminations at high pressure, the rates were off by a mean factor of 18.1 in ωB97M-V, 19.8 in PBE0-D3(BJ) and 86.0 in r²SCAN-D4. As free-energy barriers, in ωB97M-V, 8 differences between them of over 0.2 eV (0.68 on average) were 29% off, and 100% had the right sign. So ωB97M-V missed our pass mark (tenfold, with differences under 50% off and 85% right in sign). No transition metal's rate was checked, nor the slowing at low pressure.", "searched": {"starts_of_the_molecule": 32, "channels_ranked_by_the_learned_potential": 7, "saddles_sought": 0, "saddles_that_it_found": 0}, "doubts": ["A molecule with a ring or a multiple bond often falls apart fastest by a shift of hydrogen, a retro-ene step or its ring's opening, which the total lacks."], "channels": [{"reaction": "CHCCHCCF2 → CHCCCCF2 + H", "how": "a covalent bond breaks", "products_less_the_molecule": {"enthalpy_at_298_K_kJ_per_mol": {"ωB97M-V": 345.4, "PBE0-D3(BJ)": 319.5, "r²SCAN-D4": 304.5, "ωB97M(2)": 344.5, "CCSD(T)": 347.4}, "agreement": "They agree on its sign, and span 43 kJ/mol, or 12% of ωB97M-V's.", "the_same_in_plane_waves": {"rev-vdW-DF2": 320.2, "r²SCAN+rVV10": 305.0, "optB88-vdW": 316.9, "RPBE": 299.3}, "PBE0-D3(BJ)_entropy_at_298_K_and_1_bar_J_per_mol_K": 117}, "ceiling_on_the_forward_rate_at_300_°C": {"log10_per_s_in_100_Pa_of_N2": {"ωB97M-V": -14.7, "PBE0-D3(BJ)": -12.3, "r²SCAN-D4": -10.9, "ωB97M(2)": -14.6, "CCSD(T)": -14.8}, "in_ωB97M-V": {"at_high_pressure": {"log10_per_s": -14.6, "Arrhenius_energy_kJ_per_mol": 348, "log10_of_the_prefactor_per_s": 17.1}, "log10_of_the_share_of_10_Pa_of_this_reactant_that_this_step_alone_would_split_at_equilibrium": -10.6}}}, {"reaction": "CHCCHCCF2 → CHCCHCCF + F", "how": "a covalent bond breaks", "products_less_the_molecule": {"enthalpy_at_298_K_kJ_per_mol": {"ωB97M-V": 457.3, "PBE0-D3(BJ)": 445.2, "r²SCAN-D4": 445.3, "ωB97M(2)": 451.9, "CCSD(T)": 453.9}, "agreement": "They agree on its sign, and span 12 kJ/mol, or 3% of ωB97M-V's.", "the_same_in_plane_waves": {"rev-vdW-DF2": 477.8, "r²SCAN+rVV10": 449.0, "optB88-vdW": 467.6, "RPBE": 438.4}, "spin–orbit_shift_within_those_kJ_per_mol (only degenerate radicals' and atoms' first-order lowering)": -1.7, "PBE0-D3(BJ)_entropy_at_298_K_and_1_bar_J_per_mol_K": 148}, "ceiling_on_the_forward_rate_at_300_°C": {"log10_per_s_in_100_Pa_of_N2": {"ωB97M-V": -23.8, "PBE0-D3(BJ)": -22.7, "r²SCAN-D4": -22.7, "ωB97M(2)": -23.3, "CCSD(T)": -23.5}, "in_ωB97M-V": {"at_high_pressure": {"log10_per_s": -23.8, "Arrhenius_energy_kJ_per_mol": 459, "log10_of_the_prefactor_per_s": 18.1}, "log10_of_the_share_of_10_Pa_of_this_reactant_that_this_step_alone_would_split_at_equilibrium": -14.9}}}], "these_channels_together": {"conditions": "10 Pa of the vapour in 100 Pa of N2. In ωB97M-V at 300 °C the fastest is CHCCHCCF2 → CHCCCCF2 + H, which has only a ceiling. It's for single molecules, with no oligomer counted.", "fastest_of_them_at_300_°C": "the same in every method", "log10_of_the_ceiling_on_the_forward_rate_per_s": {"100 °C": {"ωB97M-V": -31.6, "PBE0-D3(BJ)": -28.0, "r²SCAN-D4": -25.9, "ωB97M(2)": -31.5, "CCSD(T)": -31.9}, "200 °C": {"ωB97M-V": -21.3, "PBE0-D3(BJ)": -18.5, "r²SCAN-D4": -16.8, "ωB97M(2)": -21.2, "CCSD(T)": -21.6}, "300 °C": {"ωB97M-V": -14.7, "PBE0-D3(BJ)": -12.3, "r²SCAN-D4": -10.9, "ωB97M(2)": -14.6, "CCSD(T)": -14.8}, "400 °C": {"ωB97M-V": -9.9, "PBE0-D3(BJ)": -7.9, "r²SCAN-D4": -6.8, "ωB97M(2)": -9.9, "CCSD(T)": -10.1}}, "spread_across_methods_in_powers_of_ten": {"100 °C": 6.0, "200 °C": 4.7, "300 °C": 3.9, "400 °C": 3.3}, "°C_at_which_the_ceiling_on_the_forward_rate_reaches_0.01_per_s": {"ωB97M-V": 680, "PBE0-D3(BJ)": 610, "r²SCAN-D4": 570, "ωB97M(2)": 675, "CCSD(T)": 685}, "°C_at_which_CHCCHCCF2 → CHCCCCF2 + H_alone_would_split_1%_of_10_Pa_of_its_reactant_at_equilibrium": {"ωB97M-V": "over 800", "PBE0-D3(BJ)": "over 800", "r²SCAN-D4": "over 800", "ωB97M(2)": "over 800", "CCSD(T)": "over 800"}}, "species": [{"species": "CHCCHCCF2", "spin_in_ωB97M-V": "singlet", "in_PBE0-D3(BJ)": {"bond_lengths_Å": {"C–H": [1.06, 1.09], "C–C": [1.2, 1.29, 1.31, 1.42], "C–F": [1.32]}, "dipole_moment_D": 1.75, "highest_filled_level_eV": -7.79, "orbital_gap_eV": 5.91, "zero_point_energy_kJ_per_mol": 134.6, "entropy_at_298_K_J_per_mol_K": 342, "atoms_Å": "C 0.000 0.000 0.000; H 0.160 0.848 -0.622; C -0.186 -0.949 0.713; C -0.385 -2.099 1.517; H -0.064 -3.049 1.090; C -0.919 -2.079 2.712; C -1.444 -2.080 3.894; F -0.773 -1.946 5.020; F -2.730 -2.213 4.150"}}, {"species": "CHCCCCF2", "spin_in_ωB97M-V": "doublet", "in_PBE0-D3(BJ)": {"bond_lengths_Å": {"C–H": [1.06], "C–C": [1.21, 1.24, 1.34], "C–F": [1.31]}, "atoms_Å": "C 0.000 0.000 0.000; H -0.620 0.242 0.829; C 0.708 -0.276 -0.947; C 1.490 -0.581 -1.991; C 2.211 -0.862 -2.955; C 2.990 -1.166 -3.996; F 4.212 -0.719 -4.162; F 2.631 -1.950 -4.986"}}, {"species": "H", "spin_in_ωB97M-V": "doublet"}, {"species": "CHCCHCCF", "spin_in_ωB97M-V": "doublet", "in_PBE0-D3(BJ)": {"bond_lengths_Å": {"C–H": [1.06, 1.08], "C–C": [1.21, 1.38, 1.39], "C–F": [1.27]}, "atoms_Å": "C 0.000 0.000 0.000; H -0.785 -0.184 0.693; C 0.894 0.205 -0.794; C 1.922 0.460 -1.683; H 2.599 1.280 -1.469; C 2.127 -0.285 -2.838; C 2.322 -0.918 -3.844; F 2.522 -1.590 -4.904"}}, {"species": "F", "spin_in_ωB97M-V": "doublet"}], "relaxed_again_in_plane_waves": {"method": "From the same search, relaxed in rev-vdW-DF2 with the spin held, and with vibrations by finite differences. Its entropy is harmonic, at 1 bar, with softer modes raised to 50 cm⁻¹.", "species": [{"species": "CHCCHCCF2", "in_rev-vdW-DF2": {"spin": "singlet", "entropy_at_298_K_J_per_mol_K": 350, "wavenumbers_cm⁻¹_(imaginary_as_negative)": "78 96 192 263 426 429 533 570 580 626 628 796 841 983 1159 1226 1430 2021 2136 2992 3382"}}]}, "run_times": ["search over shapes, conformers and spins, with the learned potential OrbMol-v2, 3 runs (8 to 9 atoms): 27 to 29 s each on 4 vCPUs (AMD EPYC).", "rev-vdW-DF2 relaxations and vibrations in plane waves, in the DFT code (9 atoms): 587 s on 8 vCPUs (AMD EPYC).", "single points in four functionals in plane waves, in the DFT code, 6 runs (1 to 9 atoms): 52 to 213 s each on 8 vCPUs (AMD EPYC).", "PBE0-D3(BJ) relaxations and vibrations, in the DFT code, 5 runs (1 to 9 atoms): 3 to 154 s each on 4 vCPUs (AMD EPYC).", "single points in four functionals, with PBE0's charges and bond orders, in the DFT code, 5 runs (1 to 9 atoms): 4 to 58 s each on 4 vCPUs (AMD EPYC).", "survey of the ways to fall apart, with the learned potential OrbMol-v2 (9 atoms): 26 s on 4 vCPUs (AMD EPYC).", "CCSD(T) in a triple-zeta basis, and MP2 in a quadruple-zeta one, in the DFT code, 3 runs (8 to 9 atoms): 45 to 270 s each on 8 vCPUs (AMD EPYC).", "CCSD(T) in a triple-zeta basis, and MP2 in a quadruple-zeta one, in the DFT code, 2 runs (1 atoms): 2 to 4 s each on 4 vCPUs (AMD EPYC)."]}